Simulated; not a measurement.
{"formula": "Mg3TiO2(BO3)2", "space_group": "Pmc2_1", "property": "electric field gradients and quadrupole couplings", "method": {"name": "r²SCAN", "program": "dft", "known_error": "In our tests on 74 crystals, 83 quadrupole couplings of various elements lay typically 10% from the measured ones, and within 25% four times in five, though small ones can be far off."}, "notes": ["The gradients are for atoms at rest. Vzz is the tensor's principal value of largest size. A coupling is the size of eQVzz/h, for the isotope's tabulated quadrupole moment Q (Stone, IAEA, INDC(NDS)-0833, 2021). A site's number counts its element's sites in the structure's order.", "The remaining notes are on the crystal's structure and ground state.", "The gap in r²SCAN is typically 20 to 30% too narrow, by our tests."], "caution": "Some of these results are doubtful; see the notes after them.", "values": {"sites": {"Mg1": {"Vzz_1e21_V_per_m2": 1.28, "asymmetry": 0.47, "isotope": "25Mg", "quadrupole_coupling_size_MHz": 6.14, "highest_NQR_line_MHz": 1.77}, "Mg2": {"Vzz_1e21_V_per_m2": 0.8, "asymmetry": 0.49, "isotope": "25Mg", "quadrupole_coupling_size_MHz": 3.83, "highest_NQR_line_MHz": 1.1}, "Mg3": {"Vzz_1e21_V_per_m2": 0.68, "asymmetry": 0.98, "isotope": "25Mg", "quadrupole_coupling_size_MHz": 3.29, "highest_NQR_line_MHz": 0.874}, "Ti": {"Vzz_1e21_V_per_m2": 6.28, "asymmetry": 0.74, "isotope": "49Ti", "quadrupole_coupling_size_MHz": 37.5, "highest_NQR_line_MHz": 7.56}, "B1": {"Vzz_1e21_V_per_m2": 2.83, "asymmetry": 0.42, "Vzz_axis": "along a", "isotope": "11B", "quadrupole_coupling_size_MHz": 2.78, "highest_NQR_line_MHz": 1.43}, "B2": {"Vzz_1e21_V_per_m2": 2.85, "asymmetry": 0.25, "Vzz_axis": "along a", "isotope": "11B", "quadrupole_coupling_size_MHz": 2.79, "highest_NQR_line_MHz": 1.41}, "O1": {"Vzz_1e21_V_per_m2": -2.94, "asymmetry": 0.23, "isotope": "17O", "quadrupole_coupling_size_MHz": 1.82, "highest_NQR_line_MHz": 0.54}, "O2": {"Vzz_1e21_V_per_m2": -6.8, "asymmetry": 0.54, "isotope": "17O", "quadrupole_coupling_size_MHz": 4.21, "highest_NQR_line_MHz": 1.2}, "O3": {"Vzz_1e21_V_per_m2": -7.91, "asymmetry": 0.45, "isotope": "17O", "quadrupole_coupling_size_MHz": 4.89, "highest_NQR_line_MHz": 1.42}, "O4": {"Vzz_1e21_V_per_m2": -6.15, "asymmetry": 0.78, "isotope": "17O", "quadrupole_coupling_size_MHz": 3.81, "highest_NQR_line_MHz": 1.04}, "O5": {"Vzz_1e21_V_per_m2": 5.2, "asymmetry": 0.81, "isotope": "17O", "quadrupole_coupling_size_MHz": 3.22, "highest_NQR_line_MHz": 0.877}, "O6": {"Vzz_1e21_V_per_m2": -7.29, "asymmetry": 0.61, "isotope": "17O", "quadrupole_coupling_size_MHz": 4.51, "highest_NQR_line_MHz": 1.27}, "O7": {"Vzz_1e21_V_per_m2": -5.92, "asymmetry": 0.88, "isotope": "17O", "quadrupole_coupling_size_MHz": 3.67, "highest_NQR_line_MHz": 0.989}, "O8": {"Vzz_1e21_V_per_m2": 1.21, "asymmetry": 0.2, "isotope": "17O", "quadrupole_coupling_size_MHz": 0.75, "highest_NQR_line_MHz": 0.223}}}, "structure": {"cell": {"a": 3.091, "b": 9.391, "c": 9.288}, "sites": [["Mg", "2a", 0, 0.0697, 0], ["Mg", "2a", 0, 0.3205, 0.4737], ["Mg", "2b", 0.5, 0.4355, 0.2045], ["Ti", "2b", 0.5, 0.184, 0.7091], ["B", "2a", 0, 0.3808, 0.9302], ["B", "2b", 0.5, 0.121, 0.2728], ["O", "2a", 0, 0.1299, 0.6026], ["O", "2a", 0, 0.2464, 0.8582], ["O", "2a", 0, 0.3833, 0.0746], ["O", "2a", 0, 0.4971, 0.3496], ["O", "2b", 0.5, 0.007, 0.8521], ["O", "2b", 0.5, 0.1114, 0.1278], ["O", "2b", 0.5, 0.2501, 0.3427], ["O", "2b", 0.5, 0.3555, 0.6241]], "relaxed_in": "r²SCAN", "starting_structure": "a calculated one from the Materials Project"}, "ground_state": {"method": "r²SCAN", "program": "dft", "energy_above_hull_meV_per_atom": 10, "magnetic_order": "none"}, "notes_on_the_results": {"notes": ["By Löwdin's projections, B1's p orbital along the axis of Vzz holds 0.53 electrons, and the two across it 0.65 each on average; B2's p orbital along the axis of Vzz holds 0.53 electrons, and the two across it 0.65 each on average. These counts move charge from anions to cations, so they compare only between sites with like neighbours, and to about 0.03 electron. In our tests an imbalance of under 0.2 electron followed the gradient poorly.", "Where the asymmetry is near 1, Vzz's sign and axis say little."]}, "run_times": {"this_property": ["r²SCAN single point with electric field gradients (28 atoms, 144 k-points): 13 s on 16 vCPUs (AMD EPYC).", "r²SCAN single point (28 atoms, 144 k-points): 17 s on 16 vCPUs (AMD EPYC).", "Together these used 8.0 vCPU-minutes."]}}